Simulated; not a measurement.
{"formula": "HgGa4As4Se", "space_group": "R3m", "property": "point defect", "of": {"defect": "Si on Ga's site", "site": ["Ga", "3a", 0, 0, 0.3992]}, "method": {"name": "r²SCAN+rVV10 supercell at one k-point, searched from several starting structures in PBEsol, corrected for its size, and set against HSE06's band edges", "program": "VASP 6.6.1, with our DFT code for the band edges and the permittivity, and pydefect 0.10.1 for the correction"}, "notes": ["Charges from +1 to −1 were calculated, in a supercell of 70 atoms whose images lie 10.7 Å apart. There, at one mean-value k-point, away from Γ, VASP relaxed 13 defect structures with PBEsol, and then, with r²SCAN+rVV10, the best at each charge that the defect held. A relaxation stops, often at its first step in the second functional, once it is predicted to gain under 4 meV more in the first or 8 meV in the second, and that gain is counted. One that runs out of steps may have up to 50 meV left. The size correction (after Kumagai and Oba) uses a static permittivity of 14.7 to 15.8 by axis. Of three sites it is on the one that is lowest at a charge of +1, by 0.08 and 0.14 eV in PBEsol. Its other charges were started only there, and on another site its levels may differ. Of the four sites that Ga has, only three were calculated.", "Only the nearest neighbours are listed, so longer bonds may be left out.", "The remaining notes are on the crystal's structure and ground state.", "Without spin–orbit coupling, a narrow gap in r²SCAN+rVV10 of a compound of Sb, Te, Hg or Tl can be too wide as well as too narrow.", "With spin–orbit coupling a gap in r²SCAN+rVV10 is usually too narrow, so it needn't be nearer the real one than the gap without."], "caution": "Some of these results are doubtful; see the notes after them.", "values": {"host_band_gap_eV": 0.98, "stable_charges": [1, 0], "transition_levels": [{"charges": "+1/0", "above_valence_band_eV": 0.98, "below_conduction_band_eV": 0.0, "kind": "shallow donor"}], "formation_energy_with_fermi_level_at_valence_band_top_eV": {"+1": -0.24, "0": 0.74}, "formation_energy_with_fermi_level_in_mid_gap_eV": 0.25, "growth_for_these_energies": {"favours_the_defect": "most", "chemical_potentials_from_elements_at_0_K_eV": {"Si": -0.34, "Ga": -0.88}, "in_equilibrium_with": ["the phases into which the crystal would decompose, in its place", "elemental As", "elemental Hg", "solid GaAs from the Materials Project", "solid HgGa₂Se₄ from the Materials Project", "solid SiAsSe (structure by analogy)"]}}, "structure": {"cell": {"a": 4.026, "c": 50.365}, "sites": [["Hg", "3a", 0, 0, 0], ["Ga", "3a", 0, 0, 0.1949], ["Ga", "3a", 0, 0, 0.3992], ["Ga", "3a", 0, 0, 0.5925], ["Ga", "3a", 0, 0, 0.7971], ["As", "3a", 0, 0, 0.0503], ["As", "3a", 0, 0, 0.2436], ["As", "3a", 0, 0, 0.4479], ["As", "3a", 0, 0, 0.8457], ["Se", "3a", 0, 0, 0.6402]], "relaxed_in": "r²SCAN+rVV10", "starting_structure": "a calculated one, made by putting other elements into a structure from the Materials Project or the Crystallography Open Database and relaxing it with the learned potential PET-OMat"}, "ground_state": {"method": "r²SCAN+rVV10", "program": "our DFT code", "energy_above_hull_meV_per_atom": 17, "magnetic_order": "none"}, "notes_on_the_results": {"notes": ["Aligned by the mean electrostatic potential, HSE06's valence-band top lies 0.18 eV below r²SCAN+rVV10's, and its conduction-band bottom 0.26 eV above r²SCAN+rVV10's, whose gap is 0.55 eV with the supercell's settings. These values leave out spin–orbit coupling, which narrows the ground state's gap by 0.11 eV. Unless it is said below, a deep level stays put while those edges move, so its depth changes by that edge's shift.", "The level (+1/0) is shallow: no deeper state of its electron was found by a search that began in PBEsol, and a hydrogen-like model with a calculated band mass of 0.067 free-electron masses binds it by under 0.01 eV.", "At a charge of +1, it has 4 As at 2.38 to 2.41 Å, where Ga had 4 As at 2.45 Å.", "These energies put the crystal 17 meV per atom above its competing phases of other formulas, which is within the functional's error, so it is taken as level with them, which narrows the chemical potentials' range or fixes them.", "At a charge of −1 the extra electrons spread widely from each of the search's usual starting structures that settled in PBEsol, whose conduction band lies too low. So four distorted starting structures were relaxed again at a k-point where that band lies 0.50 eV higher. The lowest structure that kept those electrons localised was relaxed in r²SCAN+rVV10 at the usual k-point, and kept them there too.", "With the Fermi level at the valence-band top, the formation energy is 3.05 eV at a charge of −1. By these runs that charge is never stable, and in a larger cell the defect may not keep it.", "With the Fermi level less than 0.24 eV above the valence-band top its energy is below zero, so it would form until it had pushed the Fermi level back."], "on_the_method": {"known_error": "Twenty donors' levels were 0.15 eV from measured ones on average, but the seven deeper than 0.1 eV were 0.4 off and the worst 1.4; formation energies were 0.5 eV off for Schottky and Frenkel pairs, nearly all in halides, and a like calculation of neutral oxygen vacancies was 0.8 eV off."}}, "run_times": {"this_property": ["Our DFT code, r²SCAN single point, 2 runs (10 atoms): 11 s (49 k-points) and 15 s (196 k-points) on 4 vCPUs (AMD EPYC).", "Our DFT code, r²SCAN single point with band energies (10 atoms, 121 k-points, bands at 88 k-points): 20 s on 16 vCPUs (AMD EPYC).", "Our DFT code, r²SCAN single point with band energies (10 atoms, 121 k-points, bands at 3 k-points): 15 s on 4 vCPUs (AMD EPYC).", "Our DFT code, HSE06 single point (10 atoms, 100 k-points): 1.9 min on 16 vCPUs (AMD EPYC).", "Our DFT code, r²SCAN single point with band energies (10 atoms, 100 k-points, bands at 4 k-points): 12 s on 4 vCPUs (AMD EPYC).", "Our DFT code, r²SCAN DFPT Γ-point phonons, permittivity and Born charges with their ground state (10 atoms, 196 k-points, further k-points of its own for the field's response): 3.1 min on 16 vCPUs (AMD EPYC).", "pydefect, finite-size charge corrections, 13 runs: 2 to 3 s each on 4 vCPUs (AMD EPYC), summing to 29 s.", "Its runs, timed or not, include those on the perfect crystal, and any on an element, but not those behind its hull of competing phases."]}}